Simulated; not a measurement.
{"formula": "Ag2ZnScF7", "space_group": "Imm2", "property": "spontaneous polarisation and its reversal", "method": {"name": "r²SCAN, by the Berry phase along a path from a relaxed non-polar structure, at 0 K", "program": "The DFT code, with our own scripts for that structure, the path, the branch and the barrier", "known_error": "In our tests on 22 ferroelectric phases, the polarisation at 0 K was typically 28% from the one measured at finite temperature and usually too high, by half or more in all five with barriers under 5 meV per atom. At worst it was 6.6 times the measured one in SrBi₂Ta₂O₉ and 3.5 times in Sn₂P₂S₆, or 1.9 and 2.3 times other published values, which we took up only after seeing those misses. No measurement tests the barrier or the field."}, "notes": ["The polarisation is the change from the reference, a non-polar structure halfway to the reversed crystal, on the one branch that the Berry phase follows over 5 points of a path from there to the crystal, which are interpolated and not relaxed. It is the charge that this route carries, and one that moves other atoms, or turns whole molecules, can give another size or the opposite sign.", "The reference was relaxed with its symmetry held, and is given with its own axes, origin and order of sites.", "The shifts of the crystal's sites run from the reference to the crystal, and are measured from the mean of the F atoms.", "The remaining notes are on the crystal's structure and ground state.", "r²SCAN puts Cu's and Ag's filled d levels too high, so such a compound's gap is typically 1 to 2 eV too narrow, and can close."], "caution": "Some of these results are doubtful; see the notes after them.", "structure": {"cell": {"a": 7.445, "b": 10.61, "c": 7.785}, "sites": [["Ag", "4c", 0.2431, 0, 0], ["Ag", "4d", 0, 0.2635, 0.2146], ["Zn", "4c", 0.2477, 0, 0.4661], ["Sc", "4d", 0, 0.2485, 0.7186], ["F", "2a", 0, 0, 0.3762], ["F", "2b", 0, 0.5, 0.0489], ["F", "4d", 0, 0.1552, 0.948], ["F", "4d", 0, 0.3474, 0.4932], ["F", "8e", 0.1979, 0.133, 0.6458], ["F", "8e", 0.1999, 0.3663, 0.7857]], "relaxed_in": "r²SCAN", "starting_structure": "a calculated one from the Materials Cloud three-dimensional crystals database, as copied in the data set Massive Atomic Diversity"}, "values": {"spontaneous_polarisation_μC_per_cm2": 3.2, "switching_barrier_upper_bound_meV_per_atom": 0.2, "polar_well_depth_upper_bound_meV_per_atom": 0.2, "ideal_switching_field_upper_bound_MV_per_cm": null, "its_components_along_the_axes_μC_per_cm2": {"c": 3.2}, "quanta_between_branches_μC_per_cm2": {"c": 40.6}, "shifts_along_the_polarisation_Å": {"Ag1": 0.26, "Ag2": -0.02, "Zn": 0.0, "Sc": 0.01, "F1": -0.04, "F2": -0.02, "F3": 0.03, "F4": 0.03, "F5": -0.02, "F6": 0.0}, "reference_band_gap_eV": 2.35, "reference_energy_above_the_crystal_meV_per_atom": 0.2, "reference_structure": {"space_group": "Imma", "cell": {"a": 7.451, "b": 10.603, "c": 7.764}, "sites": [["Ag", "4a", 0, 0, 0], ["Ag", "4c", 0.25, 0.25, 0.25], ["Zn", "4d", 0.25, 0.25, 0.75], ["Sc", "4b", 0, 0, 0.5], ["F", "4e", 0, 0.25, 0.8353], ["F", "8h", 0, 0.0965, 0.2721], ["F", "16j", 0.1991, 0.1169, 0.5687]]}}, "ground_state": {"method": "r²SCAN", "program": "dft", "energy_above_hull_meV_per_atom": 12, "magnetic_order": "none"}, "notes_on_the_results": {"notes": ["The energy hardly changes along the path, so the calculation can't tell whether the crystal is polar at all.", "No switching field is given, since that needs a clear barrier, and a polarisation that is sizeable and grows steadily all along the path.", "The path has a gap at every point that was calculated."]}, "run_times": {"this_property": ["r²SCAN relaxation (22 atoms, 3×3×3 k-mesh, 6 steps): 17 s on 4 vCPUs (AMD EPYC).", "r²SCAN relaxation (22 atoms, 5×5×5 k-mesh, 2 steps): 13 s on 16 vCPUs (AMD EPYC).", "r²SCAN single point with band energies (22 atoms, 3×3×3 k-mesh, bands at 55 k-points): 8 s on 16 vCPUs (AMD EPYC).", "r²SCAN single point with band energies (22 atoms, 3×3×3 k-mesh, bands at 9 k-points): 9 s on 4 vCPUs (AMD EPYC).", "r²SCAN single point with Berry-phase polarisation, 5 runs (22 atoms, 5×5×5 k-mesh): 89 s to 1.9 min each on 4 vCPUs (AMD EPYC), summing to 8.6 min.", "Together these used 42 vCPU-minutes."]}}